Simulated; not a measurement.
{"formula": "Ba2NiPoO6", "space_group": "C2/m", "property": "refractive index and optical absorption", "method": {"name": "r²SCAN+U by independent particles, moved to HSE06's gap, without excitons, local fields, phonons or spin–orbit coupling", "program": "dft", "known_error": "We have no test on magnets, and in our tests on 54 other crystals with direct gaps over 1.2 eV, it missed the refractive index measured below the gap by 3% on average."}, "notes": ["In a magnet one shift for all transitions is crude, and those within an ion's own shell, which colour many such crystals, are missing. If p, d or f levels of Po form a band edge, spin–orbit coupling mixes them, which can brighten a weak or forbidden transition, though not one that parity forbids, and can shrink the spread between polarisations.", "The onsets share the error of HSE06's gap. In our tests on 44 magnetic insulators of 3d metals, HSE06 missed the measured gap, mostly an edge of absorption, by 0.7 eV on average, and was usually too wide.", "The remaining notes are on the crystal's structure and ground state.", "Nearly all the compounds of Po from which the hull is built are copies of like elements' compounds, so a missing competing phase is likelier than usual.", "In our tests on oxides of divalent Mn or Ni, the gap in r²SCAN with a U was mostly too narrow, by up to 1.8 eV.", "r²SCAN+U can choose the wrong magnetic order, or give one to a crystal that really has none."], "values": {"refractive_index_at_long_wavelengths": 2.16, "electronic_permittivity": 4.65, "refractive_index_at_589_nm": 2.32, "refractive_index_at_589_nm_by_polarisation": {"at 12° from a": 2.3, "along b": 2.31, "at 33° from c": 2.33}, "birefringence_at_long_wavelengths": 0.046, "birefringence_at_589_nm": 0.032, "abbe_number": null, "onset_of_direct_absorption_at_1_per_μm_eV": 2.43, "onset_above_band_gap_eV": 0.34, "onset_of_direct_absorption_at_10_per_μm_eV": 2.92, "direct_absorption_at_589_nm_per_μm": 0, "efficiency_of_an_ideal_solar_cell_0.5_μm_thick_by_direct_absorption_percent": 11.7}, "structure": {"cell": {"a": 10.236, "b": 5.9, "c": 10.481, "beta": 110.71}, "sites": [["Ba", "4i", 0.1268, 0, 0.379], ["Ba", "4i", 0.2761, 0, 0.8488], ["Ni", "4i", 0.4149, 0, 0.218], ["Po", "2a", 0, 0, 0], ["Po", "2d", 0, 0.5, 0.5], ["O", "4i", 0.2147, 0, 0.0885], ["O", "4i", 0.3777, 0, 0.6159], ["O", "8j", 0.0103, 0.2416, 0.8631], ["O", "8j", 0.1191, 0.2663, 0.6349]], "relaxed_in": "r²SCAN+U (U = 2.4 eV on Ni)", "starting_structure": "a guess, made by putting other elements into another crystal's structure, with its cell estimated from like compounds, by learned potentials and a fit to DFT's volumes"}, "ground_state": {"method": "r²SCAN+U", "program": "dft", "energy_above_hull_meV_per_atom": 16, "magnetic_order": "antiferromagnetic"}, "notes_on_the_results": {"notes": ["Every transition is moved up by 0.79 eV, which makes the least direct gap 2.09 eV, as in HSE06. That is also its band gap.", "The transition across r²SCAN+U's least direct gap is forbidden or nearly so: its Kane energy 2|p|²/m is under 0.01 eV. No transition at that point up to 3.0 eV higher has a mean Kane energy of 1 eV.", "Direct absorption that is under 1 per μm, but can still matter in a thick piece, begins at the least direct gap of 2.09 eV.", "Some polarisation reaches 1 per μm at 2.39 eV, and at 2.63 eV all of them do, a spread of 0.24 eV. The first polarisation lies along b and the last nearly perpendicular to the ab plane, 90° apart.", "Up to 9 eV, the mean ε₂, smoothed by 0.1 eV, has peaks of 2.9 at 3.2 eV, 2.2 at 5.4 eV, 6.0 at 8.0 eV and 6.1 at 8.5 eV.", "The mean index rises by 0.2423 from 656 to 486 nm, for an Abbe number of 5.4, which doesn't count, since the crystal absorbs at or near those wavelengths.", "Sunlight (AM1.5G) offers 12.6 mA/cm² above the band gap of 2.09 eV, of which a film 500 nm thick on a mirror, with no reflection at its front, absorbs 7.1. With only the radiative loss of a perfect absorber with that gap, a film's efficiency would be 11.7%.", "The remaining notes are on the crystal's structure and ground state.", "The crystal's relaxation began in space group R-3m with 20 atoms in the primitive cell, and didn't keep that symmetry.", "The crystal lies 16 meV per atom above another structure of this formula, one built by analogy with a form of Ba₂NiUO₆, in space group Fm-3m."]}, "run_times": {"this_property": ["HSE06 single point with band energies (40 atoms, 12 k-points, bands at 3 k-points, spin-polarised): 1.9 min on 32 vCPUs (Intel Xeon).", "r²SCAN+U single point with independent-particle optics, 2 runs (40 atoms, 80 k-points, spin-polarised): 3.5 min (1 k-point for the optics, 112 empty bands) and 2.1 h (184 empty bands, k·p interpolation between the k-points) on 16 vCPUs (Intel Xeon).", "Together these used 35 vCPU-hours."]}}